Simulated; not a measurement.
{"formula": "Na2MgZrS4", "space_group": "P2/m", "property": "spin–orbit splittings at the band edges", "method": {"name": "r²SCAN with spin–orbit coupling", "program": "dft", "known_error": "In our tests on 11 semiconductors with no atom heavier than tellurium, r²SCAN's split-off energies were typically 5% under the measured ones (in Carrier and Wei, arXiv:cond-mat/0403409), while its gaps are usually too narrow, and its spin splittings have had only one test against measurement (Sakano et al., arXiv:1205.3005)."}, "notes": ["The bands, and so the gap, were made self-consistent with spin–orbit coupling, with no atom moved.", "The crystal has an inversion, which with time reversal keeps every level twofold, so no band's spins are split.", "The remaining notes are on the crystal's structure and ground state.", "The gap in r²SCAN is typically 20 to 30% too narrow, by our tests."], "structure": {"cell": {"a": 6.511, "b": 3.772, "c": 6.908, "beta": 108.27}, "sites": [["Na", "1a", 0, 0, 0], ["Na", "1e", 0.5, 0.5, 0], ["Mg", "1f", 0, 0.5, 0.5], ["Zr", "1g", 0.5, 0, 0.5], ["S", "2m", 0.2439, 0, 0.7147], ["S", "2n", 0.2657, 0.5, 0.2794]], "relaxed_in": "r²SCAN", "starting_structure": "a calculated one from the Alexandria database"}, "values": {"r²SCAN_gap_without_the_coupling_eV": 1.44, "r²SCAN_gap_with_the_coupling_eV": 1.42, "valence_top_at": "Γ", "conduction_bottom_at": "Γ", "valence_spin_splitting_meV": 0, "valence_spin_splitting_coefficient_α_eV_Å": 0, "conduction_spin_splitting_meV": 0, "conduction_spin_splitting_coefficient_α_eV_Å": 0}, "ground_state": {"method": "r²SCAN", "program": "dft", "energy_above_hull_meV_per_atom": 11, "magnetic_order": "none"}, "notes_on_the_results": {"notes": ["Without the coupling, neither edge is a threefold level that lies clear of the other bands, so no split-off energy is given."]}, "run_times": {"this_property": ["r²SCAN+SOC single point with band energies (8 atoms, 54 k-points, with a search for the band edges over many further k-points): 7 s on 16 vCPUs (Intel Xeon)."]}}